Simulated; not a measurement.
{"property": "core-level binding energies and their shifts (XPS)", "surface": "α-cristobalite SiO₂(101) with 4.9 single silanols per nm²", "species": "What this step leaves on the surface.", "step": "Next cycle's ligand exchange, on α-cristobalite SiO₂(101) with 4.9 single silanols per nm²: first SnCl₄ binds at O–H and loses Cl as HCl; then H₂O replaces the grafted group's Cl with OH, releasing HCl (three times); and in this step Hf(NMe₂)₄ binds at the grafted group's O–H and loses NMe₂ as HNMe₂", "equation": "Sn–O–H* + Hf(NMe₂)₄ → Sn–O–Hf(NMe₂)₃* + HNMe₂", "notation": "A star marks what is bound to the surface. The atoms before a grafted atom count the surface's hydrogens that its ligands have taken, and it may be bonded to more. NMe₂ is dimethylamido.", "molecules": ["SnCl₄, tin tetrachloride", "H₂O, water", "Hf(NMe₂)₄, tetrakis(dimethylamido)hafnium (TDMAH)", "HNMe₂, dimethylamine"], "structure_from": "r²SCAN+rVV10 in our DFT code relaxed it, after a search with a learned potential. Nothing here shows that the step occurs, and the product may have lower forms.", "series": ["Core levels after a step on α-cristobalite SiO₂(101) with 4.9 single silanols per nm²: first SnCl₄ binds at O–H and loses Cl as HCl; then H₂O replaces the grafted group's Cl with OH, releasing HCl (three times); and in this step M(NMe₂)₄ binds at the grafted group's O–H and loses NMe₂ as HNMe₂, changing the central atom M", "Core levels after a step on α-cristobalite SiO₂(101) with 4.9 single silanols per nm²: first SnCl₄ binds at O–H and loses Cl as HCl; then H₂O replaces the grafted group's Cl with OH, releasing HCl (three times); and in this step HfL₄ binds at the grafted group's O–H and loses L as HL, changing the ligand L", "Core levels after a step on α-cristobalite SiO₂(101) with 4.9 single silanols per nm², at a grafted M–OH: Hf(NMe₂)₄ binds at O–H and loses NMe₂ as HNMe₂, changing the hydroxide or amide that is grafted beneath"], "slab": "The slab was cut from the bulk crystal, with two sheets of tetrahedra. Its lowest layers are held at the bulk's places, and their cut bonds are capped with H. Its top was annealed with the learned potential PET-MAD-S 1.6, and r²SCAN+rVV10 then chose among several forms. Here its cell has 67 O, 32 Si, 35 H, Sn, Hf, 6 C and 3 N in all, on 1.63 nm², which makes 0.61 of the added species per nm².", "definition": "A binding energy is the energy that takes one electron out of that atom's core shell, with the other electrons relaxed and the nuclei held, as in the main line of an X-ray photoelectron spectrum (XPS). It counts from the clean face's vacuum level, with the substrate's own lines held where they are on the clean face, as spectra are aligned in practice. A measured spectrum counts from the sample's Fermi level, and so lies several eV lower, so it's the distances between the lines here, the substrate's included, that compare with one. A shift is this line less the other, so that a positive one is a higher binding energy. Its initial-state part is the change in the depth of the shell's Kohn–Sham level without a hole, and its final-state part is the rest, which is negative where the hole is better screened. Satellites, multiplets and vibrations are left out.", "method": "Plane-wave PAW DFT in VASP 6.6.1, in r²SCAN, HSE06 and PBEsol, all on that one structure, with a cutoff of 450 eV, real-space projectors, Gaussian smearing of 0.05 eV, the Γ point, and the Coulomb kernel cut off across the vacuum. The PAW files are O, Si_GW, H, Sn_d, Hf_sv_GW, C and N_GW. Each energy is the difference of two self-consistent total energies, with and without the hole (ΔSCF). The hole is spherical and has no spin, and the rest of the core is frozen. The runs have no spin. The electron leaves the slab. Our own classical correction turns the thin slab, with a hole in every cell, into a thick solid with one hole. It treats the hole as a charge in a layered dielectric (after Komsa and Pasquarello, Phys. Rev. Lett. 110, 095505, 2013), whose permittivity is the slab's own answer to a field in r²SCAN. With a hole the bands' fillings are held, with few or no empty bands, so VASP's warnings of too few bands and of their order are expected. The energy is minimised until a step gains under 3 meV, or for at most 16 steps (twice, if those still gain over 30), in PBEsol from the ground state's orbitals, and then in each other functional from the last one's. That aims at the state which grows out of the ground state, though where the hole pulls an empty level down, electrons can drift into it. Charges are Bader's, from critic2, and count the hole's own. They're only a rough guide to a shift, since a hole makes its atom's basin swell, and the border between two atoms of one element moves easily. So a species' gain of Bader electrons overstates what the hole draws from the slab, most of all where its atom is bonded to the surface. A bond here is a distance within about 0.4 Å of the sum of two covalent radii.", "scale": "The calculation gives only differences, so each functional is made to match one measured line of each element, which no shift depends on: Hf 4f7/2 at 14.2 eV from the Fermi level in hafnium (as given by the X-Ray Data Booklet), with HSE06 made to match r²SCAN on HfCl4 gas instead; Sn 3d5/2 at 484.9 eV from the Fermi level in white tin (as given by the X-Ray Data Booklet), with HSE06 made to match r²SCAN on SnMe4 gas instead; O 1s at 539.9 eV in H2O gas (as given by Ozaki et al., 2016); N 1s at 405.52 eV in NH3 gas (as given by Jana and Herbert, 2023); C 1s at 290.84 eV in CH4 gas (as given by Wang and Chong, 2025); Si 2p3/2 at 107.1 eV in SiH4 gas (our estimate from the 107.3 eV that Ozaki et al., 2016 give for Si 2p, which we take for the doublet's centre). ", "known_errors": "Our lab check was on OH, water and small molecules on oxides, half of them on TiO₂. r²SCAN missed 14 measured shifts between two lines of one element in one sample by 0.30 eV on average, or 11% of their mean size (HSE06 by 0.31 eV and PBEsol by 0.29 eV), and by 1.1 at most, and had the right sign in 14 of the 14 of 0.2 eV or more. It missed 4 distances between lines of unlike elements by 0.34 eV on average, or 0.16% (HSE06 by 0.26 eV and PBEsol by 0.53 eV), and by 0.5 at most. That met our own marks. It had no case like this one, with such a species on this sort of substrate, so these values' errors may be larger. A transition metal's own line in a compound is less sure: r²SCAN missed 6 measured shifts of Ti, Cr, Fe and Co between gases by 0.45 eV on average, or 18% (HSE06 by 0.30 eV). The scale of Hf and Sn is set in a metallic crystal, and carries over to other materials less well. On such scales r²SCAN's binding energies of gases were off from measurements by -0.1 to +0.1 eV for Sn, -1.2 to -0.3 eV for Ti, -1.1 to -0.3 eV for Cr, +0.3 to +0.4 eV for Fe and +0.2 to +0.9 eV for Co (at most 0.3%), and no other element was tested. A distance between such a line and another element's has that error too, and shifts between like compounds should be surer. On the molecules by which we chose the PAW files, r²SCAN's shifts differed on average from those of all-electron PySCF, whose whole core relaxes, by 0.04 eV for Hf (2%; 3 molecules; 0.25 eV in the final-state part alone), 0.03 eV for Sn (1%; 5 molecules; 0.17 eV in the final-state part alone), 0.03 eV for O (2%; 8 molecules; 0.05 eV in the final-state part alone), 0.04 eV for N (1%; 8 molecules; 0.02 eV in the final-state part alone), 0.05 eV for C (1%; 10 molecules; 0.03 eV in the final-state part alone) and 0.18 eV for Si (7%; 6 molecules; 0.11 eV in the final-state part alone). In tests on a few insulators and semiconductors, a line moved by 0.03 eV on average and 0.16 at most with the holes twice as far apart, at the same coverage (21 holes, in PBEsol); by 0.03 eV on average and 0.10 at most with a thicker slab (9 holes, in PBEsol); by 0.01 eV on average and 0.08 at most with a finer k-mesh (15 holes, in PBEsol); by 0.03 eV on average and 0.13 at most with a cutoff of 600 eV and exact projectors (9 holes, in r²SCAN). Between our thin slabs of one compound, the distance of the substrate's own lines from each other varies by up to about 0.4 eV (0.7 in SrTiO₃). No shift of a surface species from a free molecule was checked against measurements, and such a one also has the error of the face's vacuum level. The lines are for this coverage, and include the field of the species in the other cells. In three PBEsol tests outside metals, a quarter of the coverage moved a line by 0.14 to 0.37 eV, or 14 to 27% of the species' change to the vacuum level. A line also depends on its structure: bonds 0.02 Å shorter moved one molecule's Hf 4f by 0.22 eV.", "doubts_on_the_structure": ["Each line's atom is described by its bonds in the structure that was used."], "substrate": {"about": "Its own lines are of a hole on one atom near the clean slab's middle, which is only 4 Å under its outermost atoms, moved by their initial-state shifts to the mean of that element's atoms there.", "binding_energy_eV": {"Si 2p3/2": {"r²SCAN": 108.64, "HSE06": 108.69, "PBEsol": 108.4}, "O 1s": {"r²SCAN": 537.97, "HSE06": 537.95, "PBEsol": 537.94}}, "electronic_permittivity_in_the_slab's_middle_in_r²SCAN": 2.2, "change_of_the_vacuum_level_from_the_clean_face's_in_r²SCAN_eV": -0.65}, "lines": [{"line": "Hf 4f7/2", "atom": "Hf1", "which_is": "Hf in C6H21HfN3O3Sn, bonded to 3 N and O, and to 2 O of the surface", "atoms_like_it_with_itself": 1, "bond_lengths_ang": {"N": [2.01, 2.01, 2.2], "O": [2.42], "surface O": [2.14, 2.68]}, "height_over_the_clean_face's_outermost_heavy_atom_ang": 1.3, "binding_energy_eV": {"r²SCAN": 21.79, "HSE06": 21.81, "PBEsol": 21.45}, "shifts": [{"from": "free Hf(NMe2)4's Hf bonded to 4 N", "eV": {"r²SCAN": 1.6, "HSE06": 1.62, "PBEsol": 1.53}, "initial-state_part_in_r²SCAN_eV": 2.15, "final-state_part_in_r²SCAN_eV": -0.55}], "in_r²SCAN": {"bader_charge_without_and_with_the_hole_e": [2.41, 2.42], "species'_gain_of_bader_electrons_with_the_hole": 0.18, "correction_for_the_hole's_images_already_included_eV": 2.23}}, {"line": "Sn 3d5/2", "atom": "Sn2", "which_is": "Sn in C6H21HfN3O3Sn, bonded to 3 O and N, and to 2 O of the surface", "atoms_like_it_with_itself": 1, "bond_lengths_ang": {"O": [1.98, 2.01, 2.11], "N": [2.26], "surface O": [2.02, 2.23]}, "height_over_the_clean_face's_outermost_heavy_atom_ang": 1.2, "binding_energy_eV": {"r²SCAN": 492.37, "HSE06": 492.55, "PBEsol": 492.12}, "shifts": [{"from": "free SnCl4's Sn bonded to 4 Cl", "eV": {"r²SCAN": -2.62, "HSE06": -2.51, "PBEsol": -2.59}, "initial-state_part_in_r²SCAN_eV": -2.01, "final-state_part_in_r²SCAN_eV": -0.61}], "in_r²SCAN": {"bader_charge_without_and_with_the_hole_e": [2.51, 2.79], "species'_gain_of_bader_electrons_with_the_hole": 0.22, "correction_for_the_hole's_images_already_included_eV": 2.2}}, {"line": "O 1s", "atom": "O3", "which_is": "O in C6H21HfN3O3Sn, bonded to H and Sn", "atoms_like_it_with_itself": 1, "bond_lengths_ang": {"H": [0.96], "Sn": [1.98]}, "height_over_the_clean_face's_outermost_heavy_atom_ang": 2.7, "binding_energy_eV": {"r²SCAN": 536.9, "HSE06": 536.9, "PBEsol": 536.9}, "shifts": [{"from": "the substrate's own line", "eV": {"r²SCAN": -1.07, "HSE06": -1.05, "PBEsol": -1.04}, "initial-state_part_in_r²SCAN_eV": -0.94, "final-state_part_in_r²SCAN_eV": -0.13}, {"from": "free H2O's O bonded to 2 H", "eV": {"r²SCAN": -3.0, "HSE06": -3.0, "PBEsol": -3.0}, "initial-state_part_in_r²SCAN_eV": -0.35, "final-state_part_in_r²SCAN_eV": -2.65}], "in_r²SCAN": {"bader_charge_without_and_with_the_hole_e": [-1.27, -0.77], "species'_gain_of_bader_electrons_with_the_hole": 0.13, "correction_for_the_hole's_images_already_included_eV": 2.26}}, {"line": "O 1s", "atom": "O4", "which_is": "O in C6H21HfN3O3Sn, bonded to H and Sn", "atoms_like_it_with_itself": 1, "bond_lengths_ang": {"H": [0.96], "Sn": [2.01]}, "hydrogen_bonds": ["accepted from O, 1.62 Å from the H"], "height_over_the_clean_face's_outermost_heavy_atom_ang": 1.0, "binding_energy_eV": {"r²SCAN": 537.28, "HSE06": 537.27, "PBEsol": 537.26}, "shifts": [{"from": "the substrate's own line", "eV": {"r²SCAN": -0.69, "HSE06": -0.69, "PBEsol": -0.68}, "initial-state_part_in_r²SCAN_eV": -0.45, "final-state_part_in_r²SCAN_eV": -0.24}, {"from": "free H2O's O bonded to 2 H", "eV": {"r²SCAN": -2.62, "HSE06": -2.63, "PBEsol": -2.64}, "initial-state_part_in_r²SCAN_eV": 0.14, "final-state_part_in_r²SCAN_eV": -2.76}], "in_r²SCAN": {"bader_charge_without_and_with_the_hole_e": [-1.28, -0.79], "species'_gain_of_bader_electrons_with_the_hole": 0.15, "correction_for_the_hole's_images_already_included_eV": 2.17}}, {"line": "N 1s", "atom": "N5", "which_is": "N in C6H21HfN3O3Sn, bonded to 2 C and Hf", "atoms_like_it_with_itself": 2, "bond_lengths_ang": {"C": [1.45, 1.45], "Hf": [2.01]}, "height_over_the_clean_face's_outermost_heavy_atom_ang": 2.1, "binding_energy_eV": {"r²SCAN": 403.51, "HSE06": 403.53, "PBEsol": 403.68}, "shifts": [{"from": "free Hf(NMe2)4's N bonded to 2 C and Hf", "eV": {"r²SCAN": 0.55, "HSE06": 0.53, "PBEsol": 0.55}, "initial-state_part_in_r²SCAN_eV": 1.18, "final-state_part_in_r²SCAN_eV": -0.63}], "in_r²SCAN": {"bader_charge_without_and_with_the_hole_e": [-1.29, -1.2], "species'_gain_of_bader_electrons_with_the_hole": 0.11, "correction_for_the_hole's_images_already_included_eV": 2.26}}, {"line": "C 1s", "atom": "C6", "which_is": "C in C6H21HfN3O3Sn, bonded to 3 H and N", "atoms_like_it_with_itself": 6, "bond_lengths_ang": {"H": [1.09, 1.1, 1.1], "N": [1.46]}, "height_over_the_clean_face's_outermost_heavy_atom_ang": 1.2, "binding_energy_eV": {"r²SCAN": 290.8, "HSE06": 290.82, "PBEsol": 290.75}, "shifts": [{"from": "free Hf(NMe2)4's C bonded to 3 H and N (the mean of 8 such atoms, at 290.92 eV in r²SCAN, which lie from 290.85 to 290.98)", "eV": {"r²SCAN": -0.12, "HSE06": -0.12, "PBEsol": -0.15}, "initial-state_part_in_r²SCAN_eV": 0.67, "final-state_part_in_r²SCAN_eV": -0.79}], "in_r²SCAN": {"bader_charge_without_and_with_the_hole_e": [0.34, -0.75], "species'_gain_of_bader_electrons_with_the_hole": 0.07, "range_of_the_like_atoms'_initial-state_shifts_from_this_one_eV": [-0.09, 0.45], "correction_for_the_hole's_images_already_included_eV": 2.19}}, {"line": "O 1s", "atom": "O7", "which_is": "O in C6H21HfN3O3Sn, bonded to H, Sn and Hf", "atoms_like_it_with_itself": 1, "bond_lengths_ang": {"H": [0.96], "Sn": [2.11], "Hf": [2.42]}, "hydrogen_bonds": ["accepted from O, 1.81 Å from the H"], "height_over_the_clean_face's_outermost_heavy_atom_ang": 1.1, "binding_energy_eV": {"r²SCAN": 537.48, "HSE06": 537.47, "PBEsol": 537.46}, "shifts": [{"from": "the substrate's own line", "eV": {"r²SCAN": -0.49, "HSE06": -0.48, "PBEsol": -0.48}, "initial-state_part_in_r²SCAN_eV": -0.01, "final-state_part_in_r²SCAN_eV": -0.48}, {"from": "free H2O's O bonded to 2 H", "eV": {"r²SCAN": -2.42, "HSE06": -2.43, "PBEsol": -2.44}, "initial-state_part_in_r²SCAN_eV": 0.57, "final-state_part_in_r²SCAN_eV": -2.99}], "in_r²SCAN": {"bader_charge_without_and_with_the_hole_e": [-1.27, -0.87], "species'_gain_of_bader_electrons_with_the_hole": 0.15, "correction_for_the_hole's_images_already_included_eV": 2.2}}, {"line": "N 1s", "atom": "N8", "which_is": "N in C6H21HfN3O3Sn, bonded to 2 C, Hf and Sn", "atoms_like_it_with_itself": 1, "bond_lengths_ang": {"C": [1.47, 1.47], "Hf": [2.2], "Sn": [2.26]}, "height_over_the_clean_face's_outermost_heavy_atom_ang": 2.7, "binding_energy_eV": {"r²SCAN": 404.31, "HSE06": 404.43, "PBEsol": 404.46}, "shifts": [{"from": "free Hf(NMe2)4's N bonded to 2 C and Hf", "eV": {"r²SCAN": 1.35, "HSE06": 1.43, "PBEsol": 1.33}, "initial-state_part_in_r²SCAN_eV": 2.08, "final-state_part_in_r²SCAN_eV": -0.73}], "in_r²SCAN": {"bader_charge_without_and_with_the_hole_e": [-1.28, -1.21], "species'_gain_of_bader_electrons_with_the_hole": 0.12, "correction_for_the_hole's_images_already_included_eV": 2.29}}, {"line": "O 1s", "atom": "O9", "which_is": "surface O bonded to Si, and to Hf and Sn of the species", "atoms_like_it_with_itself": 1, "bond_lengths_ang": {"Si": [1.62], "species Hf": [2.14], "species Sn": [2.23]}, "height_over_the_clean_face's_outermost_heavy_atom_ang": 0.0, "binding_energy_eV": {"r²SCAN": 537.29, "HSE06": 537.3, "PBEsol": 537.29}, "shifts": [{"from": "the substrate's own line", "eV": {"r²SCAN": -0.69, "HSE06": -0.65, "PBEsol": -0.65}, "initial-state_part_in_r²SCAN_eV": 0.09, "final-state_part_in_r²SCAN_eV": -0.78}], "in_r²SCAN": {"bader_charge_without_and_with_the_hole_e": [-1.48, -0.87], "correction_for_the_hole's_images_already_included_eV": 2.12}}, {"line": "O 1s", "atom": "O10", "which_is": "surface O bonded to 2 Si, and to Hf of the species", "atoms_like_it_with_itself": 1, "bond_lengths_ang": {"Si": [1.66, 1.66], "species Hf": [2.68]}, "height_over_the_clean_face's_outermost_heavy_atom_ang": -1.2, "binding_energy_eV": {"r²SCAN": 538.5, "HSE06": 538.49, "PBEsol": 538.44}, "shifts": [{"from": "the substrate's own line", "eV": {"r²SCAN": 0.52, "HSE06": 0.54, "PBEsol": 0.5}, "initial-state_part_in_r²SCAN_eV": 0.89, "final-state_part_in_r²SCAN_eV": -0.37}], "in_r²SCAN": {"bader_charge_without_and_with_the_hole_e": [-1.61, -0.92], "correction_for_the_hole's_images_already_included_eV": 2.05}}, {"line": "O 1s", "atom": "O11", "which_is": "surface O bonded to Si, and to Sn of the species", "atoms_like_it_with_itself": 1, "bond_lengths_ang": {"Si": [1.59], "species Sn": [2.02]}, "height_over_the_clean_face's_outermost_heavy_atom_ang": -0.3, "binding_energy_eV": {"r²SCAN": 536.45, "HSE06": 536.43, "PBEsol": 536.45}, "shifts": [{"from": "the substrate's own line", "eV": {"r²SCAN": -1.52, "HSE06": -1.52, "PBEsol": -1.49}, "initial-state_part_in_r²SCAN_eV": -0.92, "final-state_part_in_r²SCAN_eV": -0.6}], "in_r²SCAN": {"bader_charge_without_and_with_the_hole_e": [-1.5, -0.85], "correction_for_the_hole's_images_already_included_eV": 2.09}}], "agreement_of_the_functionals": {"shifts_whose_sign_they_agree_on": 14, "shifts_whose_sign_they_disagree_on": 0, "their_mean_span": "0.04 eV, or 3% of the shifts' mean size"}, "clean_face's_top_atoms'_binding_energies_in_r²SCAN_eV": ["O bonded to H and Si, 0.3 Å deep: 538.52", "O bonded to 2 Si, 1.3 Å deep: 538.13", "O bonded to 2 Si, 1.9 Å deep: 538.04", "O bonded to 2 Si, 2.9 Å deep: 537.98"], "structure": {"about": "In Å, with z along the outward normal. The atoms with lines are numbered, and the rest of the species and the slab's nearest atoms follow.", "cell_ang": [[12.857, 0.0, 0.0], [-2.052, 12.692, 0.0], [0.0, 0.0, 23.0]], "atoms": ["Hf1 0.00 0.00 0.00", "Sn2 -2.59 -1.90 -0.13", "O3 -3.94 -1.92 1.32", "O4 -2.09 -3.84 -0.30", "N5 -0.32 1.83 0.77", "C6 2.51 -1.56 -0.17", "O7 -2.40 0.20 -0.25", "N8 -0.92 -1.48 1.34", "O9 -0.77 -1.47 -1.36", "O10 0.64 0.20 -2.59", "O11 -3.93 -1.91 -1.63", "H -2.86 -4.39 -0.14", "H -2.72 0.60 0.56", "H -4.82 -1.99 0.92", "N 1.95 -0.33 0.36", "C 2.98 0.46 1.01", "H 2.90 -2.21 0.62", "H 3.33 -1.35 -0.87", "H 1.76 -2.14 -0.73", "H 2.62 1.45 1.28", "H 3.84 0.59 0.34", "H 3.34 -0.04 1.93", "C 0.24 2.17 2.07", "C -1.17 2.90 0.27", "H -0.57 2.40 2.79", "H 0.81 1.33 2.49", "H 0.90 3.04 2.02", "H -2.02 3.08 0.95", "H -1.57 2.64 -0.71", "H -0.61 3.83 0.18", "C -1.43 -0.97 2.63", "C -0.09 -2.67 1.61", "H -2.04 -0.08 2.48", "H -0.59 -0.70 3.28", "H -2.04 -1.72 3.13", "H 0.27 -3.11 0.67", "H -0.68 -3.44 2.12", "H 0.77 -2.41 2.23", "Si -4.29 -2.53 -3.06", "Si -0.59 -0.87 -2.84", "H -0.95 -4.67 -1.10", "Si 1.77 0.91 -3.59", "H -3.85 0.96 -1.04", "O -7.76 1.25 -1.63", "O -3.06 3.31 -2.68", "O 1.20 4.40 -1.58", "O 1.86 -3.18 -3.12", "O -1.89 0.01 -3.19", "O -0.28 -5.23 -1.59", "O -3.88 -1.46 -4.23", "O 1.30 0.61 -5.11", "O 3.20 0.27 -3.24", "O -3.50 -3.91 -3.33", "O 1.89 2.48 -3.28", "O -0.29 -1.97 -3.96", "O -8.39 -3.05 -2.64", "O -5.86 -2.90 -3.28", "O -4.57 1.54 -1.35", "H -6.84 1.21 -1.36", "O -9.89 -4.70 -1.27", "O -0.52 3.39 -3.32", "H -10.77 -5.07 -1.12"]}, "run_times": ["the ground state of a slab in VASP, in PBEsol and then r²SCAN and then HSE06, with its answer to a field (145 atoms): 1,955 s on 16 vCPUs (AMD EPYC).", "a core hole of a slab in VASP, in PBEsol and then r²SCAN and then HSE06, 11 runs (145 atoms): 884 to 2,171 s each on 16 vCPUs (AMD EPYC, Intel Xeon)."]}